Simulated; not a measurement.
{"formula": "CuNiMnSe3", "space_group": "P2_1/m", "property": "magnetocrystalline anisotropy and orbital moments", "method": {"name": "r²SCAN with spin–orbit coupling, in the projected form, by second variation, summed by tetrahedra", "program": "dft", "known_error": "On 20 ferromagnetic metals in our tests, given their measured structures and orders, it had the measured easy direction for 16 and the anisotropy constant within a factor of two for 10, but another order can reverse its sign. r²SCAN has no unique form for spins that can tilt. On 60 random magnets with small cells, in the DFT code but with smearing, older PAW data and coarser k-meshes, the spin–orbit part in its multicollinear form, which we trust less, differed from the projected form's by a median of 21%, and had the other sign for 6. In the projected form, second variation came within 10% of self-consistent runs for 56 of the 58 of those that had both."}, "notes": ["In the calculated order, spins are parallel out to 2.53 Å, and opposed in all of the Mn–Ni pairs at 2.70 Å and in none of the Mn–Mn pairs at 3.59 Å. The real crystal's pattern can be another.", "The anisotropy field is 2K/M, the magnetic hardness is √(K/μ₀M²), and the bound on the energy product is for a coercivity as large as that field.", "The anisotropy is for 0 K, and includes the dipolar energy. We haven't tested the orbital moments against measurements.", "An element's sites are numbered as they come in the structure.", "The remaining notes are on the crystal's structure and ground state.", "Without a U, r²SCAN+rVV10 can turn an insulating sulfide or selenide with moments into a metal, as r²SCAN did GaV₄S₈ in our tests, though most such metals had no gap in HSE06 either.", "r²SCAN+rVV10 can give a metal moments that are too large, or that the real one lacks, and can choose the wrong order."], "values": {"anisotropy_constant_MJ_per_m3": 0.41, "anisotropy_energy_meV_per_magnetic_atom": 0.15, "easy_axis": "[1 0 0.74]", "hard_axis": "b", "direction_is_clear_of_the_k_point_error": true, "anisotropy_field_T": 4.2, "magnetic_hardness_parameter": 2.93, "bound_on_the_energy_product_kJ_per_m3": 12, "spin_magnetisation_T": 0.25, "orbital_moments_μB": {"spins along [1 0 0.74]": {"Cu": 0.004, "Ni": 0.067, "Mn": 0.024, "Se1": 0.005, "Se2": -0.001, "Se3": 0.018}, "spins along [3 0 −2]": {"Cu": 0.003, "Ni": 0.059, "Mn": 0.021, "Se1": 0.005, "Se2": 0.003, "Se3": 0.01}}}, "structure": {"cell": {"a": 6.804, "b": 3.586, "c": 9.629, "beta": 102.07}, "sites": [["Cu", "2e", 0.0945, 0.25, 0.0827], ["Ni", "2e", 0.5561, 0.25, 0.424], ["Mn", "2e", 0.7216, 0.25, 0.7041], ["Se", "2e", 0.0771, 0.25, 0.8272], ["Se", "2e", 0.2267, 0.25, 0.4897], ["Se", "2e", 0.4533, 0.25, 0.1787]], "relaxed_in": "r²SCAN+rVV10", "starting_structure": "a calculated one from the Open Quantum Materials Database"}, "ground_state": {"method": "r²SCAN+rVV10", "program": "dft", "energy_above_hull_meV_per_atom": 101, "magnetic_order": "ferrimagnetic"}, "notes_on_the_results": {"notes": ["Spin–orbit coupling is added to the collinear state by second variation. In r²SCAN the spin moments within atomic spheres are Cu −0.08, Ni −0.80, Mn 3.66, Se1 −0.08, Se2 −0.15, Se3 −0.14 μB. The magnetic atoms are taken to be those of Ni and Mn.", "The easiest direction is [1 0 0.74]. Spins along [3 0 −2] cost 0.148 meV per magnetic atom more, and along b, the hardest, 0.165. The barrier between the first two is K = 0.41 MJ/m³, to within about 0.05 from the k-points and how they are summed.", "In meV per magnetic atom, the energy along [3 0 −2] less that along [1 0 0.74] is made of +0.155 from spin–orbit coupling in second variation with smearing, +0.004 from removing the smearing and −0.011 from the dipolar fields between the atoms (without a sample's shape). Half the change in each element's spin–orbit energy is Cu −0.005, Ni −0.008, Mn −0.018, Se +0.177. That splits what two elements cause together equally between them, and would add up to the first part if second order were exact.", "Orbital moments are means over a site's atoms, projected on orthogonalised (Löwdin) atomic orbitals, in second variation, and positive where parallel to the atom's spin.", "The dipolar part is summed over the spin density of the run without spin–orbit coupling. It leaves out each atom's field on itself, taking an atom to be all the points that lie nearest to it. With touching spheres as the atoms, it would be −0.010 meV per magnetic atom, in place of −0.011.", "In its projected form, r²SCAN sees the spin density only along the direction that is being tested, so a tilt of the spins away from that direction has no exchange field.", "The finest k-mesh has 1,440 points. The directions' energies are summed on it by tetrahedra, which have no smearing but converge more slowly with the k-mesh. The density, the spin and orbital moments and the elements' shares have a Gaussian smearing of 0.1 eV. The PAW data and the cutoff, of 528 eV, are the defaults of the DFT code."]}, "run_times": {"this_property": ["r²SCAN single point (12 atoms, 180 k-points, spin-polarised): 80 s on 8 vCPUs (Intel Xeon).", "NumPy and SciPy, dipolar sum over the spin density: 7 s on 8 vCPUs (Intel Xeon).", "r²SCAN single point with force-theorem magnetic anisotropy, continued from the converged state (12 atoms, 180 k-points, 1,440-point k-mesh for the non-self-consistent bands, spin-polarised): 8.6 min on 8 vCPUs (Intel Xeon).", "Together these used 80 vCPU-minutes."]}}